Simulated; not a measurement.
{"fragment": "NiCl2", "formula": "NiCl2", "covered_by": "CH3*, 6 in the cell, or 5.2 a nm²", "face": "NiSi(111)", "about": "Part of a network of reactions for the thermal atomic layer deposition of NiSi on itself. The slab was cut from the crystal at rev-vdW-DF2's lattice (a = 5.156, b = 3.364, c = 5.600 Å), and is 8.2 Å thick, with its lowest 57% of atoms held and Ni and Si outermost. In rev-vdW-DF2 it had the lowest surface energy, by only 1 to 3%, of 39 endings of 9 low-index faces that aren't polar, each in its smallest cell, at chemical potentials midway between those of the film's equilibria with its two neighbouring solids. In rev-vdW-DF2's tests of this slab with Cl, CO and an adatom, a finer k-mesh than the energies' moved an energy of adsorption by up to 0.01 eV (0.8%), a wider cell (where the site was the same) by 0.009 eV (0.7%), and more held layers by 0.03 eV (2.3%), where the percentages are of those energies' mean size.", "method": "Plane-wave PAW DFT in our DFT code. rev-vdW-DF2 made the structures and vibrations, from starts that learned potentials proposed, and r²SCAN+rVV10, optB88-vdW and RPBE are single points on those structures. optB88-vdW is close kin to rev-vdW-DF2, so their agreement shows little. RPBE has no dispersion, so it binds large fragments too weakly, to the slab and to each other. A star marks what is adsorbed. Energies are electronic, with no zero-point energy unless they say so. PET-MAD ran with D3 dispersion. The slab is Ni42Si48, with its lowest 51 atoms held, in a cell of 1.16 nm² by 25 Å, with a dipole correction. Its k-mesh is 2×2 shifted for structures and 3×3 shifted for energies, which are extrapolated from a Gaussian smearing of 0.2 eV. Each energy had a search for lower electronic states. rev-vdW-DF2's also tested for a magnet, and the other methods have spin only where it found one. In a bond or a structure the slab's atoms are marked (s) and the layer's (l), and z is from the slab's highest atom under the layer alone. Atoms count as bonded within 1.22 times the sum of their covalent radii plus 0.1 Å, and hollows of different stacking aren't told apart. Wavenumbers are with the slab held still, so by the reduced mass the stretch of a bond to one of its atoms is too low, by up to about half where that atom is much the lighter. The layer is held still too, so the stretch of a heavy atom's bond to one of its light atoms can be several times too low. The layer's copies are spectators, and whatever the equation names is added to them. Every structure has that same count, which stay whole on the slab but are arranged anew, and its energy is taken against the layer alone, as its own search arranged it, which needn't be the lowest way. What is added can squeeze the spectators into the rest of a small cell, which can cost more than on a wide face at this coverage. Only a metal atom that is added, bare or in a complex, may bond to spectators, and not if one of its ligands is their like. Any other bond to one counts as another species, and so as another step. Whether such a layer would form, or last at a process's temperature, isn't tested here.", "the_layer_alone_in_rev-vdW-DF2": {"copies_by_their_bonds": {"C to 1 Si": 6}}, "known_errors": ["Against 9 binding energies of H, O and small molecules on Ru, Rh and Ir, derived from measurements, the mean absolute error was 0.33 eV (29% of the mean size) in rev-vdW-DF2, 0.49 (43%) in r²SCAN+rVV10, 0.33 (29%) in optB88-vdW and 0.29 (25%) in RPBE. In rev-vdW-DF2, all of them were too strong. RPBE's error is mostly that of NH₃ and two alkanes, which it binds too weakly or not at all. In rev-vdW-DF2, 7 differences between them of over 0.2 eV (0.61 on average) were 25% off, and 100% had the right sign. So rev-vdW-DF2 missed our pass mark (0.2 eV and 25%, with differences under 50% off and 85% right in sign). Trends between faces are barely tested. No measured case had a halogen, a precursor or a large ligand, or was on Mo or a compound.", "In all 26 whole reactions that were checked against tabulated enthalpies (of metal halides, carbonyls and RuO₄), all four methods put the way from the gaseous precursor to the film too far uphill, by a mean 1.6 to 1.9 eV a molecule (47% to 57% of the mean size). Their spread doesn't show this error, and how it's shared among the steps is unknown.", "That check is of clean faces. Among spectators only two values were checked, water's binding among O on Ru and CO's barrier to burning among O on Rh (with 0.44 of a layer, against the measured 0.5), and the mean absolute error was 0.18 eV (20% of the mean size) in rev-vdW-DF2, 0.33 (37%) in r²SCAN+rVV10, 0.18 (21%) in optB88-vdW and 0.27 (30%) in RPBE. These are too few for a pass.", "A lower arrangement may exist. A fragment that is no step's reactant has seldom had such a start.", "Of 161 random states and tops on covered faces, a search twice as long from another seed found one lower by over 0.1 eV for 29 (18%), by 1.12 eV at most, and only a higher one for 25. It found one for 1 of the 2 that had none.", "In 14 random cases with no spin in the narrower cells, VASP's r²SCAN+rVV10 gave the saddles' heights over their two ends within 0.008 eV of this program's on average (1.0% of their mean size), and 0.04 eV at worst."], "search": "The learned potential PET-MAD relaxed 56 starts, and then 32 changes to the lowest. The starts brought the free molecule down onto the layer or into a hole in it, or took its poses from the clean face, so a lower form may lie behind a barrier. Some were set aside, as it broke up (12 starts); a spectator rose out of contact with the slab (1 start). Another learned potential relaxed the lowest again. DFT relaxed 4 of the proposed structures.", "reaction": "NiCl2(g) → NiCl2*", "its_energy_eV": {"covered": {"rev-vdW-DF2": -3.24, "r²SCAN+rVV10": -3.11, "optB88-vdW": -3.12, "RPBE": -1.61, "range": "1.63 eV, 59% of their mean size (0.13 eV without RPBE)", "signs": "agree"}, "clean": {"rev-vdW-DF2": -4.15, "r²SCAN+rVV10": -4.05, "optB88-vdW": -4.03, "RPBE": -2.95}}, "rise_from_the_clean_face_eV": {"rev-vdW-DF2": 0.9, "r²SCAN+rVV10": 0.94, "optB88-vdW": 0.91, "RPBE": 1.34, "range": "0.44 eV, 43% of their mean size (0.04 eV without RPBE)", "signs": "agree"}, "entrance": "PET-MAD pressed the molecule through the layer onto the slab and lifted it off in several ways, and DFT relaxed only the highest point of the lowest one or two, with the height of its centre held and springs that keep its bonds from stretching far, which can raise it. A point whose layer then moved by over 0.8 Å is passed over, so the easiest way in may be lower. It lay 3.9 Å from the slab, and at -0.74 eV against the free molecule in rev-vdW-DF2. So no clear barrier over the gas was seen, but the potential may hide one further in. The layer moved by up to 0.3 Å in that relaxation, so a point further in may lie higher.", "in_rev-vdW-DF2": {"bonded": "Ni to 2 Ni and 3 Si; Cl to 1 Ni; Cl to 1 Si", "bonded_on_the_clean_face": "Ni to 2 Ni and 3 Si; Cl to 1 Ni; Cl to 1 Si", "bonds_to_the_slab_Å": {"Ni1–Si(s)": [2.27, 2.32, 2.43], "Ni1–Ni(s)": [2.52, 2.57], "Cl2–Ni(s)": [2.41], "Cl3–Si(s)": [2.19]}, "own_bonds_Å": {"Ni1–Cl2": 2.23, "Ni1–Cl3": 2.52}, "bader_charge_e": -1.15, "bader_charges_e": {"Ni1": 0.03, "Cl2": -0.51, "Cl3": -0.68}, "work_function_eV": {"the_layer_alone": 4.12, "with_it": 4.42}, "to_the_nearest_spectators_Å": ["Cl3–H(l) 2.59", "Cl3–H(l) 2.73", "Cl3–H(l) 2.86"], "structure_Å": "Ni1 0.00 0.00 0.46; Cl2 -1.63 0.08 1.97; Cl3 1.86 -0.57 2.05; Ni(s) 1.32 0.97 -1.45; Si(s) -0.69 1.89 -0.70; Si(s) -1.10 -1.74 -0.49; Ni(s) -2.45 0.22 -0.29; Si(s) 2.27 -0.68 -0.10; H(l) 0.27 -2.61 2.13; H(l) 2.59 2.04 2.32; H(l) 3.10 -3.08 1.46"}, "doubts": ["Some of these results are doubtful; see the notes after them."], "notes_on_the_results": {"doubts": ["On PET-MAD 12 of 56 starts of NiCl2* broke up, so it may split where it reaches the slab, as most of those starts put it in a ready hole in the layer. Its state is only the lowest that stayed whole.", "On PET-MAD 30 of 112 starts of NiCl2* on the clean face broke up, so it may split as it lands. Its state is only the lowest that stayed whole."]}, "run_times": ["a search for a fragment's layers with the learned potential PET-MAD (154 atoms): 2,962 s on 16 vCPUs (AMD EPYC).", "anneals by molecular dynamics, and relaxations with a learned potential, and not DFT (114 atoms): 121 s on one shared H100.", "relaxations with a learned potential, and not DFT, 2 runs (114 to 117 atoms): 1 to 2 s each on one shared H100.", "rev-vdW-DF2 relaxation of a slab in our DFT code, 9 runs (114 to 117 atoms): 107 to 331 s each on 16 vCPUs (AMD EPYC, Intel Xeon).", "rev-vdW-DF2 single point on a slab in our DFT code, with a search for lower electronic states, 5 runs (114 to 117 atoms): 38 to 334 s each on 16 vCPUs (AMD EPYC).", "a search for a fragment's poses with the learned potential PET-MAD (93 atoms): 832 s on 16 vCPUs (AMD EPYC).", "a search for a fragment's poses among spectators with the learned potential PET-MAD (117 atoms): 922 s on 16 vCPUs (Intel Xeon).", "r²SCAN+rVV10 single point on a slab in our DFT code, with a search for lower electronic states, 3 runs (114 to 117 atoms): 145 to 222 s each on 16 vCPUs (AMD EPYC).", "optB88-vdW single point on a slab in our DFT code, with a search for lower electronic states, 3 runs (114 to 117 atoms): 71 to 188 s each on 16 vCPUs (AMD EPYC, Intel Xeon).", "RPBE single point on a slab in our DFT code, with a search for lower electronic states, 3 runs (114 to 117 atoms): 58 to 100 s each on 16 vCPUs (AMD EPYC, Intel Xeon).", "rev-vdW-DF2 force constants of an adsorbate by finite differences in our DFT code (117 atoms): 259 s on 16 vCPUs (AMD EPYC).", "rev-vdW-DF2 relaxation with a molecule's height held in our DFT code, with the learned potential PET-MAD choosing the steps, 2 runs (117 atoms): 1,321 to 1,641 s each on 16 vCPUs (Intel Xeon).", "rev-vdW-DF2 single point on a slab in our DFT code, with a search for lower electronic states (117 atoms): 361 s on 32 vCPUs (AMD EPYC).", "r²SCAN+rVV10 single point on a slab in our DFT code, with a search for lower electronic states (117 atoms): 1,915 s on 32 vCPUs (AMD EPYC).", "optB88-vdW single point on a slab in our DFT code, with a search for lower electronic states (117 atoms): 630 s on 32 vCPUs (Intel Xeon).", "RPBE single point on a slab in our DFT code, with a search for lower electronic states (117 atoms): 318 s on 32 vCPUs (AMD EPYC)."]}